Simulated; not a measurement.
{"formula": "ZrNb2Ge2", "space_group": "P4/mbm", "property": "orbital make-up of the electronic states", "method": {"name": "r²SCAN, with Löwdin's projections of the states", "program": "our DFT code", "known_error": "In our tests on 61 crystals, our DFT code and VASP agreed within 0.05 eV on a centre and 1 point on a share nine times in ten, but another choice of orbitals often changes a share by 10 to 60% of itself, and typically moves a centre by 0.1 eV, or by 0.3 for an early metal's d and 0.7 for a metal's p."}, "notes": ["Our DFT code projects the states on free atoms' orbitals, made orthogonal by Löwdin's method, and our own script averages over energy, so counts and shares are approximate.", "A shell's centre is the mean energy of the middle 80% of its filled states, over all its element's atoms, and its marks are the means around their 10% and 90% points. Its count includes its share of the bonds, so a formally empty shell has one too.", "Energies are from the Fermi level, and states are counted down to −17 eV. A shell may have gaps between its marks, so its centre is a mean and needn't be a level. Weight in a distant band can pull a mark far out, and the centre too.", "Densities of states are of both spins, and are converged to about 5%, except beside narrow peaks and in dips. Those at the Fermi level are averaged over about 0.1 eV, so beside a steep edge they take in its tail.", "The rest of the states lies in shells that aren't named, such as most elements' outer s, or in no orbital, as between the atoms. Most metals' empty p shells aren't projected on, so their neighbours' counts and shares take in part of that weight."], "structure": {"cell": {"a": 7.02, "c": 3.555}, "sites": [["Zr", "2a", 0, 0, 0], ["Nb", "4h", 0.1682, 0.6682, 0.5], ["Ge", "4g", 0.3702, 0.8702, 0]], "relaxed_in": "r²SCAN", "starting_structure": "a calculated one from the Alexandria database"}, "values": {"filled_shells": {"Zr 4d": {"electrons_per_atom": 3.0, "centre_eV": -2.25, "lower_mark_eV": -5.8, "upper_mark_eV": -0.7}, "Nb 4d": {"electrons_per_atom": 4.4, "centre_eV": -2.5, "lower_mark_eV": -6.1, "upper_mark_eV": -0.8}, "Ge 4s": {"electrons_per_atom": 1.2, "centre_eV": -9.81, "lower_mark_eV": -11.4, "upper_mark_eV": -6.8}, "Ge 4p": {"electrons_per_atom": 2.8, "centre_eV": -3.87, "lower_mark_eV": -6.5, "upper_mark_eV": -2.0}}, "states_at_the_fermi_level_per_eV_per_atom": 0.26, "mean_states_per_eV_per_atom_in_ranges_from_the_fermi_level": {"−1.5 to 0 eV": 0.52, "−0.3 to 0 eV": 0.25, "0 to 0.3 eV": 0.31, "0 to 1.5 eV": 0.66}, "shares_at_the_fermi_level_percent": {"Nb 4d": 60, "Zr 4d": 29, "Ge 4p": 7, "Ge 4s": 1, "the rest": 4}, "states_at_the_fermi_level_per_eV_per_atom_of_its_element": {"Zr 4d": 0.38, "Nb 4d": 0.39, "Ge 4s": 0.003, "Ge 4p": 0.044}}, "ground_state": {"method": "r²SCAN", "program": "our DFT code", "energy_above_hull_meV_per_atom": 99, "magnetic_order": "none"}, "notes_on_the_results": {"notes": ["Within 1.5 eV of the Fermi level the density of states, per eV and atom and averaged over about 0.1 eV, is highest (0.91) at −1.10 eV. Within 1.5 eV of the Fermi level it is lowest (0.24) at −0.10 eV."]}, "run_times": {"this_property": ["Our DFT code, r²SCAN single point with density of states (10 atoms, 250 k-points, 1,900-point k-mesh for the density of states): 26 s on 16 vCPUs (Intel Xeon)."]}}